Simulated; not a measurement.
{"formula": "YNi2Sn", "space_group": "P6_3/mmc", "property": "Mössbauer parameters", "of": {"nucleus": "119Sn"}, "method": {"name": "r²SCAN", "program": "dft", "known_error": "In our tests its isomer shifts missed 27 measured ones by 0.12 mm/s on average, and its splittings were typically a quarter off, and too large for tin(II)."}, "notes": ["The parameters are for atoms at rest. Velocities are for the γ ray of 23.87 keV. The splitting has the sign of eQVzz, for the excited level's tabulated quadrupole moment Q of −132 mb (Stone, IAEA, INDC(NDS)-0833, 2021).", "The isomer shift is against CaSnO₃ or SnO₂, from the density at the nucleus by a straight line that is fitted to the measured shifts of 27 sites. How well it ranks similar crystals hasn't been tested.", "Spin–orbit coupling is left out, which can move the gradients at and beside Sn. In our tests it moved some heavy elements' by next to nothing, and Bi's in Bi₂Se₃ by over half."], "structure": {"cell": {"a": 4.314, "c": 8.735}, "sites": [["Y", "2c", "1/3", "2/3", 0.25], ["Ni", "4f", "1/3", "2/3", 0.578], ["Sn", "2a", 0, 0, 0]], "relaxed_in": "r²SCAN", "starting_structure": "a calculated one from the Alexandria database"}, "values": {"sites": {"Sn": {"isomer_shift_mm_per_s": 1.51, "quadrupole_splitting_mm_per_s": -1.37, "Vzz_1e21_V_per_m2": 16.5, "asymmetry": 0, "Vzz_axis": "along c"}}}, "ground_state": {"method": "r²SCAN", "program": "dft", "energy_above_hull_meV_per_atom": 30, "magnetic_order": "none"}, "notes_on_the_results": {"notes": ["By Löwdin's projections, Sn's valence shell holds 1.36 s and 3.23 p electrons, of which the p orbital along the axis of Vzz holds 1.01 electrons, and the two across it 1.11 each on average. These counts move charge from anions to cations, so they compare only between sites with like neighbours, and to about 0.03 electron. In our tests an imbalance of under 0.2 electron followed the gradient poorly. In a few test crystals an s electron was worth about +3.6 mm/s of shift, and a p electron −0.4."]}, "run_times": {"this_property": ["r²SCAN single point with electric field gradients (8 atoms, 3,610 k-points): 13 s on 16 vCPUs (AMD EPYC).", "r²SCAN single point with electric field gradients (8 atoms, 1,800 k-points): 24 s on 4 vCPUs (AMD EPYC).", "r²SCAN single point (8 atoms, 864 k-points): 21 s on 4 vCPUs (AMD EPYC).", "Together these used 6.5 vCPU-minutes."]}}